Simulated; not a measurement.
{"formula": "Ni2TiGe", "space_group": "P6_3/mmc", "property": "electric field gradients and quadrupole couplings", "method": {"name": "r²SCAN", "program": "our DFT code", "known_error": "In our tests on 74 crystals, 83 quadrupole couplings of various elements lay typically 10% from the measured ones, and within 25% four times in five, though small ones can be far off."}, "notes": ["The gradients are for atoms at rest. Vzz is the tensor's principal value of largest size. A coupling is the size of eQVzz/h, for the isotope's tabulated quadrupole moment Q (Stone, IAEA, INDC(NDS)-0833, 2021).", "The gradient at Ni is less sure than the known error says. In our repeats of gradients over 0.3 × 10²¹ V/m² that passed our other checks, our DFT code's and VASP's sizes differed by over a quarter at 17 of 48 sites of Ni and 12 of 44 of Ir, against 4% of all others."], "caution": "Some of these results are doubtful; see the notes after them.", "structure": {"cell": {"a": 3.947, "c": 7.656}, "sites": [["Ni", "4f", "1/3", "2/3", 0.5869], ["Ti", "2c", "1/3", "2/3", 0.25], ["Ge", "2a", 0, 0, 0]], "relaxed_in": "r²SCAN", "starting_structure": "a guess, made by putting other elements into a known structure and scaling its cell"}, "values": {"sites": {"Ni": {"Vzz_1e21_V_per_m2": -1.32, "asymmetry": 0.0, "isotope": "61Ni", "quadrupole_coupling_size_MHz": 5.16, "highest_NQR_line_MHz": 2.58}, "Ti": {"Vzz_1e21_V_per_m2": -2.88, "asymmetry": 0.0, "Vzz_axis": "along c (towards a neighbouring Ni)", "isotope": "49Ti", "quadrupole_coupling_size_MHz": 17.2, "highest_NQR_line_MHz": 3.68}, "Ge": {"Vzz_1e21_V_per_m2": 12.9, "asymmetry": 0.0, "isotope": "73Ge", "quadrupole_coupling_size_MHz": 61.4, "highest_NQR_line_MHz": 10.2}}}, "ground_state": {"method": "r²SCAN", "program": "our DFT code", "energy_above_hull_meV_per_atom": 44, "magnetic_order": "none"}, "notes_on_the_results": {"notes": ["At Ni and Ge, a coarser mesh of k-points may change the gradient by up to a quarter, or by 0.04 × 10²¹ V/m² where it is small."]}, "run_times": {"this_property": ["Our DFT code, r²SCAN single point with electric field gradients (8 atoms, 4,851 k-points): 19 s on 16 vCPUs (Intel Xeon).", "Our DFT code, r²SCAN single point with electric field gradients (8 atoms, 2,304 k-points): 36 s on 4 vCPUs (Intel Xeon).", "Together these used 7.5 vCPU-minutes."]}}